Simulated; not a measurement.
{"material": "amorphous SiO₂/largely crystalline HfO₂ with an oxide layer of 75% Mg and 25% Sc", "family": "dipole layers between amorphous silica and largely crystalline hafnia", "design": {"dopant": "Mg", "codopant": "Sc", "share": 25}, "added_cations_1e14_per_cm2": {"Mg": 5.44, "Sc": 1.81}, "method": "Learned potentials made this structure. NEP89 quenched the two films, and PET-MAD relaxed them, and then, with every mass set to 25 u, melted the middle of the stack at 5000 K, held it at 3200 K for 4.5 ps, cooled it to 1400 K in 9 ps and then to 100 K, and relaxed it. r²SCAN at 500 eV (PAW, Γ point, dipole correction) then relaxed it for up to 12 steps, towards 0.12 eV/Å. Atoms tagged 0 stayed where the potentials put them, and those tagged 2 moved as one body. The undoped stacks' and crystalline oxides' values were calculated beforehand in the DFT code, with the same PAW files. A threshold shift is the vacuum step of a blank, which is the same stack with a layer of HfO₂, less this stack's.", "check_against_measurements": "This method missed its check: for six elements, differences between mean shifts were 0.32 V off, where 0.25 was allowed and predicting no change gives 0.44. That supports a large change's direction, and not its size. The other quantities are unchecked. Measured with Sc alone, in other stacks: −0.05 V for a whole film of its oxide, with fixed charge taken out (Adachi et al., ECS Transactions 11(4), 157, 2007).", "limits": "There is no silicon channel, gate metal or fixed charge, and the layer was put at the interface by hand. The potentials have no explicit long-range electrostatics. PET-MAD's energies favour large dipoles more than r²SCAN's do, so it probably exaggerates differences between layers. The slab's free faces can set its gap. The melt's height is fixed by an assumed volume for each oxide, which the added thickness mostly repeats.", "note": "This is one small glass. Its step scatters from glass to glass by 0.6 to 1.2 V, depending on the layer, so only the mean of many is a prediction. A state's shares are as the DFT code divides it among the atoms, and another division would give other shares.", "zero_of_the_shifts": "The blank only adds HfO₂ to HfO₂, which should shift nothing, yet its vacuum step lies 0.26 ± 0.05 V from that of the stack with no layer, for an unknown cause. So the zero of these shifts is unsure by about that much, and those from the blank were mostly more negative than the measured ones.", "threshold_shift_of_all_cells_V": {"mean": -0.385, "standard_error": 0.079, "cells": 128, "mean_from_the_stack_with_no_layer": -0.121}, "r2SCAN": {"vacuum_step_hafnia_less_silica_eV": -2.458, "slab_gap_eV": 3.034, "highest_filled_state_shares": {"Si": 0.04, "O": 0.94, "Hf": 0.0, "Mg": 0.01, "Sc": 0.0}, "lowest_empty_state_shares": {"Si": 0.0, "O": 0.39, "Hf": 0.61, "Mg": 0.0, "Sc": 0.0}, "threshold_shift_V": 1.21, "largest_force_left_eV_per_angstrom": 0.107, "dopants": {"Mg": {"effective_coordination_number": 4.16, "oxygen_bond_angstrom": 2.025, "share_of_its_oxygens_on_Si": 0.7, "share_of_its_oxygens_on_Hf": 0.52}, "Sc": {"effective_coordination_number": 4.88, "oxygen_bond_angstrom": 2.125, "share_of_its_oxygens_on_Si": 0.2, "share_of_its_oxygens_on_Hf": 0.9}}, "Si_O_Si_bridges": 41, "oxygens_on_one_Si": 15, "O_O_bonds": 0}, "structure_from_the_learned_potentials": {"cell_angstrom": [10.5, 10.5, 28.0], "elements": "Si O O O O O O Si O Si O O Si O Si Si O O O O O O O Si O Si Si Si O Si O O Si O Si O O O Si Si O O O O O O Si Si O O O O O O Si Si O O O O O Si Si O O O O Si O Si O Si Hf O O Hf O O Hf Hf Hf O O Hf O O Hf O O O O O O Hf Hf O O Hf O O O O O O O O Hf O O Hf O O Hf Hf O O Hf O O O O O O Hf O Hf O O O Hf O O O Hf Hf Hf Hf O O O O O Hf Hf O O O O Mg O Sc Mg Sc Mg O Mg O Mg Mg O O", "tags": "11101010101011101001100101010110001111101001011000011100110100110100000121111222111222112121221211121112111222122122121122212111121221212121222211111111111111111", "positions_angstrom": [[7.956, 3.258, 11.458], [2.859, 9.453, 11.499], [10.275, 9.227, 14.249], [4.388, 4.452, 6.031], [3.924, 6.882, 13.089], [7.135, 4.186, 5.964], [6.528, 2.647, 11.942], [8.097, 5.47, 6.34], [10.5, 3.128, 14.16], [2.338, 1.19, 5.776], [6.5, 1.056, 9.778], [5.652, 2.505, 7.409], [5.539, 7.61, 9.601], [6.812, 6.602, 9.893], [10.114, 7.619, 13.987], [0.326, 8.301, 8.401], [9.528, 7.766, 12.268], [5.387, 7.601, 8.009], [7.51, 8.94, 6.942], [8.158, 9.857, 11.181], [1.855, 6.954, 11.431], [2.685, 3.723, 7.744], [7.8, 0.941, 7.533], [0.21, 2.95, 10.641], [9.202, 10.196, 5.387], [6.654, 10.3, 10.828], [0.176, 9.542, 5.718], [2.364, 6.431, 12.961], [9.549, 5.746, 5.639], [5.474, 1.707, 12.744], [2.107, 4.872, 13.099], [5.148, 8.707, 5.747], [6.307, 1.23, 8.18], [0.181, 9.492, 7.333], [2.667, 8.15, 10.548], [8.375, 4.14, 12.757], [9.752, 8.308, 9.666], [4.051, 7.356, 10.178], [7.291, 5.258, 9.074], [5.132, 10.328, 6.003], [9.993, 5.84, 13.646], [1.743, 5.409, 5.803], [5.978, 4.854, 8.245], [3.961, 7.158, 15.634], [0.517, 6.892, 7.61], [3.34, 1.806, 9.518], [9.445, 4.327, 13.957], [0.481, 6.482, 6.036], [0.49, 7.967, 5.251], [2.345, 2.781, 5.318], [3.814, 0.568, 5.458], [5.927, 9.05, 10.176], [1.768, 8.444, 9.221], [0.004, 4.51, 10.752], [2.765, 4.144, 6.173], [6.256, 7.944, 6.678], [7.648, 4.178, 10.183], [5.656, 5.317, 14.414], [8.501, 5.274, 7.915], [5.9, 0.196, 12.238], [6.557, 0.323, 5.341], [7.849, 10.387, 6.271], [4.87, 6.822, 14.426], [3.884, 1.993, 12.564], [1.267, 0.123, 5.146], [0.773, 2.508, 9.189], [5.297, 0.058, 7.629], [2.272, 2.344, 8.489], [1.971, 1.234, 7.359], [5.749, 4.013, 6.855], [7.004, 6.656, 6.06], [9.582, 9.072, 11.167], [10.032, 2.251, 22.419], [4.432, 3.946, 19.13], [4.694, 0.444, 18.943], [0.836, 5.915, 18.731], [7.135, 4.069, 19.09], [3.634, 4.0, 22.845], [2.192, 7.499, 21.324], [4.783, 5.748, 22.412], [5.192, 3.518, 15.348], [7.571, 9.211, 17.177], [2.056, 7.502, 19.241], [10.03, 5.75, 22.427], [6.032, 5.749, 20.827], [6.074, 0.498, 22.793], [0.706, 2.043, 18.711], [9.587, 5.426, 17.907], [8.883, 7.502, 22.854], [2.176, 5.696, 17.3], [8.886, 0.507, 22.853], [2.007, 0.53, 19.241], [8.884, 3.999, 22.849], [4.781, 9.246, 22.417], [1.043, 9.266, 18.708], [0.782, 9.244, 20.842], [6.23, 7.819, 14.46], [8.238, 4.087, 17.285], [4.507, 2.272, 17.066], [0.825, 4.002, 22.792], [7.29, 7.482, 19.14], [1.339, 2.349, 11.687], [7.014, 2.413, 17.083], [3.31, 9.247, 21.03], [10.14, 0.2, 18.206], [4.805, 7.536, 18.458], [3.113, 3.889, 17.476], [8.562, 2.252, 21.03], [0.826, 0.5, 22.792], [7.448, 7.501, 21.32], [7.16, 5.929, 17.033], [3.634, 7.498, 22.844], [10.033, 9.25, 22.429], [5.731, 5.73, 18.637], [8.561, 9.253, 21.043], [3.306, 5.749, 21.028], [8.389, 0.801, 17.357], [0.789, 2.249, 20.836], [9.53, 2.583, 17.7], [7.234, 0.576, 19.077], [0.78, 5.753, 20.84], [3.313, 2.248, 21.035], [6.075, 4.005, 22.792], [5.698, 2.277, 18.744], [3.635, 0.497, 22.848], [5.912, 9.266, 18.582], [10.234, 7.78, 18.319], [4.937, 4.811, 16.951], [8.323, 0.476, 15.407], [7.448, 0.502, 21.325], [1.977, 2.156, 17.238], [8.56, 5.752, 21.039], [6.074, 7.495, 22.788], [8.54, 7.394, 17.408], [7.445, 4.002, 21.32], [2.016, 2.798, 13.533], [4.781, 2.249, 22.424], [2.33, 9.299, 17.231], [6.035, 2.255, 20.842], [3.276, 3.513, 15.192], [0.824, 7.501, 22.802], [6.035, 9.245, 20.835], [2.196, 3.998, 21.319], [2.198, 0.498, 21.321], [0.257, 10.018, 11.601], [9.023, 7.332, 15.36], [5.778, 1.834, 14.353], [1.553, 0.906, 14.049], [3.184, 7.489, 17.259], [5.205, 9.924, 16.656], [6.589, 9.709, 15.27], [1.481, 9.592, 13.097], [3.437, 0.502, 17.354], [7.42, 6.169, 14.875], [1.356, 7.452, 13.827], [10.442, 6.144, 11.533], [1.597, 3.952, 19.114], [10.094, 0.65, 14.337], [2.791, 0.965, 11.107], [9.209, 2.288, 11.072], [8.443, 4.422, 15.277]]}, "structure_after_r2SCAN": {"cell_angstrom": [10.5, 10.5, 28.0], "elements": "Si O O O O O O Si O Si O O Si O Si Si O O O O O O O Si O Si Si Si O Si O O Si O Si O O O Si Si O O O O O O Si Si O O O O O O Si Si O O O O O Si Si O O O O Si O Si O Si Hf O O Hf O O Hf Hf Hf O O Hf O O Hf O O O O O O Hf Hf O O Hf O O O O O O O O Hf O O Hf O O Hf Hf O O Hf O O O O O O Hf O Hf O O O Hf O O O Hf Hf Hf Hf O O O O O Hf Hf O O O O Mg O Sc Mg Sc Mg O Mg O Mg Mg O O", "tags": "11101010101011101001100101010110001111101001011000011100110100110100000121111222111222112121221211121112111222122122121122212111121221212121222211111111111111111", "positions_angstrom": [[8.09, 3.322, 11.423], [2.916, 9.527, 11.407], [10.581, 9.367, 14.201], [4.388, 4.452, 6.031], [4.1, 7.016, 12.863], [7.135, 4.186, 5.964], [6.726, 2.659, 12.006], [8.097, 5.47, 6.34], [10.696, 3.279, 13.956], [2.338, 1.19, 5.776], [6.502, 1.066, 9.787], [5.652, 2.505, 7.409], [5.6, 7.604, 9.588], [6.836, 6.56, 9.902], [10.37, 7.781, 13.87], [0.326, 8.301, 8.401], [9.696, 7.94, 12.242], [5.387, 7.601, 8.009], [7.51, 8.94, 6.942], [8.266, 9.985, 11.167], [1.921, 7.046, 11.349], [2.685, 3.723, 7.744], [7.8, 0.941, 7.533], [0.309, 3.059, 10.6], [9.202, 10.196, 5.387], [6.739, 10.304, 10.796], [0.176, 9.542, 5.718], [2.542, 6.54, 12.837], [9.549, 5.746, 5.639], [5.602, 1.714, 12.677], [2.307, 4.988, 12.977], [5.148, 8.707, 5.747], [6.307, 1.23, 8.18], [0.181, 9.492, 7.333], [2.729, 8.221, 10.458], [8.523, 4.347, 12.598], [9.838, 8.392, 9.721], [4.101, 7.414, 10.137], [7.301, 5.23, 9.056], [5.132, 10.328, 6.003], [10.249, 5.98, 13.447], [1.743, 5.409, 5.803], [5.978, 4.854, 8.245], [4.318, 7.375, 15.385], [0.517, 6.892, 7.61], [3.371, 1.82, 9.487], [9.667, 4.492, 13.748], [0.481, 6.482, 6.036], [0.49, 7.967, 5.251], [2.345, 2.781, 5.318], [3.814, 0.568, 5.458], [6.08, 9.012, 10.177], [1.802, 8.488, 9.157], [0.049, 4.615, 10.647], [2.765, 4.144, 6.173], [6.256, 7.944, 6.678], [7.678, 4.092, 10.095], [5.934, 5.515, 14.109], [8.501, 5.274, 7.915], [6.016, 0.179, 12.24], [6.557, 0.323, 5.341], [7.849, 10.387, 6.271], [5.147, 7.02, 14.125], [4.055, 2.075, 12.431], [1.267, 0.123, 5.146], [0.771, 2.521, 9.155], [5.297, 0.058, 7.629], [2.272, 2.344, 8.489], [1.971, 1.234, 7.359], [5.749, 4.013, 6.855], [7.004, 6.656, 6.06], [9.704, 9.242, 11.177], [10.312, 2.552, 22.041], [4.68, 4.252, 18.79], [4.97, 0.713, 18.616], [1.121, 6.21, 18.352], [7.387, 4.334, 18.767], [3.914, 4.3, 22.467], [2.472, 7.799, 20.946], [5.062, 6.049, 22.034], [5.557, 3.69, 15.097], [7.824, 9.506, 16.8], [2.335, 7.804, 18.867], [10.31, 6.051, 22.049], [6.312, 6.05, 20.449], [6.354, 0.798, 22.415], [0.966, 2.33, 18.314], [9.844, 5.708, 17.634], [9.162, 7.802, 22.476], [2.449, 5.975, 16.921], [9.166, 0.808, 22.476], [2.275, 0.822, 18.856], [9.163, 4.3, 22.471], [5.061, 9.546, 22.039], [1.295, 9.564, 18.305], [1.062, 9.544, 20.464], [6.475, 8.052, 14.084], [8.511, 4.377, 17.019], [4.753, 2.518, 16.783], [1.105, 4.302, 22.414], [7.569, 7.818, 18.81], [1.504, 2.53, 11.594], [7.244, 2.713, 16.678], [3.59, 9.548, 20.652], [10.413, 0.482, 17.767], [5.078, 7.812, 18.147], [3.379, 4.17, 17.104], [8.841, 2.552, 20.652], [1.106, 0.801, 22.414], [7.727, 7.801, 20.942], [7.41, 6.212, 16.747], [3.914, 7.799, 22.466], [10.313, 9.55, 22.051], [5.97, 6.002, 18.286], [8.84, 9.553, 20.665], [3.586, 6.049, 20.65], [8.656, 1.066, 16.907], [1.068, 2.55, 20.458], [9.767, 2.848, 17.357], [7.522, 0.89, 18.675], [1.06, 6.054, 20.462], [3.592, 2.548, 20.657], [6.355, 4.306, 22.414], [5.976, 2.547, 18.389], [3.914, 0.797, 22.47], [6.187, 9.556, 18.207], [10.525, 8.056, 17.921], [5.257, 5.012, 16.61], [8.518, 0.723, 14.96], [7.728, 0.802, 20.948], [2.218, 2.452, 16.843], [8.839, 6.052, 20.661], [6.354, 7.796, 22.41], [8.777, 7.693, 17.107], [7.725, 4.302, 20.942], [2.241, 2.949, 13.418], [5.061, 2.549, 22.046], [2.595, 9.576, 16.853], [6.315, 2.556, 20.464], [3.632, 3.728, 14.912], [1.104, 7.801, 22.424], [6.315, 9.545, 20.457], [2.476, 4.299, 20.941], [2.477, 0.798, 20.943], [0.299, 10.263, 11.703], [9.245, 7.484, 15.118], [5.888, 1.751, 14.289], [1.804, 1.035, 13.85], [3.458, 7.786, 16.942], [5.425, 10.165, 16.326], [6.716, 10.062, 14.82], [1.763, 9.659, 13.105], [3.708, 0.764, 17.009], [7.671, 6.4, 14.541], [1.604, 7.566, 13.766], [10.529, 6.294, 11.371], [1.87, 4.236, 18.742], [10.264, 0.762, 13.727], [2.832, 1.033, 11.085], [9.361, 2.351, 11.134], [8.651, 4.64, 15.036]]}, "run_times": ["melt and quench of 2 cells with the learned potential PET-MAD, 64 runs (161 atoms): 1,972 to 5,791 s each on 4 vCPUs (AMD EPYC, Intel Xeon).", "r²SCAN relaxation, 128 runs (161 atoms): 85 to 767 s each on 16 vCPUs (AMD EPYC, Intel Xeon).", "HSE06 single point, 4 runs (161 atoms): 411 to 1,130 s each on 16 vCPUs (AMD EPYC, Intel Xeon)."]}